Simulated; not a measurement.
{"formula": "ZnAlON", "space_group": "Pca2_1", "property": "spin–orbit splittings at the band edges", "method": {"name": "r²SCAN with spin–orbit coupling", "program": "dft", "known_error": "In our tests on 11 semiconductors with no atom heavier than tellurium, r²SCAN's split-off energies were typically 5% under the measured ones (in Carrier and Wei, arXiv:cond-mat/0403409), while its gaps are usually too narrow, and its spin splittings have had only one test against measurement (Sakano et al., arXiv:1205.3005)."}, "notes": ["The bands, and so the gap, were made self-consistent with spin–orbit coupling, with no atom moved.", "Coordinates of k are in the reciprocal axes of the conventional cell.", "The remaining notes are on the crystal's structure and ground state.", "The gap in r²SCAN is typically 20 to 30% too narrow, by our tests."], "values": {"r²SCAN_gap_without_the_coupling_eV": 1.84, "r²SCAN_gap_with_the_coupling_eV": 1.82, "valence_top_at": "near k = (0.08, 0, 0)", "conduction_bottom_at": "Γ", "valence_spin_splitting_meV": 28, "conduction_spin_splitting_meV": 0, "conduction_spin_splitting_coefficient_α_eV_Å": "under 0.05"}, "structure": {"cell": {"a": 5.38, "b": 7.073, "c": 5.049}, "sites": [["Zn", "4a", 0.1588, 0.0651, 0], ["Al", "4a", 0.0774, 0.6168, 0.1065], ["O", "4a", 0.1296, 0.5533, 0.7621], ["N", "4a", 0.0265, 0.1465, 0.6612]], "relaxed_in": "r²SCAN", "starting_structure": "a calculated one from the Open Quantum Materials Database"}, "ground_state": {"method": "r²SCAN", "program": "dft", "energy_above_hull_meV_per_atom": 65, "magnetic_order": "none"}, "notes_on_the_results": {"notes": ["Without the coupling, neither edge is a threefold level that lies clear of the other bands, so no split-off energy is given.", "Spins at the valence edge: the band's two branches lie 28 meV apart. The edge lies 0.097 Å⁻¹ from Γ, where time reversal makes them meet, and 37 meV higher than the band there. That is more than the splitting, so the edge has been moved by something else, and no linear coefficient describes it. Close to Γ the band's branches part by 2αk, with α of 0.81 eV Å along [1 0 0] and next to nothing across it, which doesn't count as the edge's.", "Spins at the conduction edge: the band's two branches lie within 1 meV of each other. Near Γ they have no splitting that is linear in k, or one with a coefficient under 0.05 eV Å.", "The remaining notes are on the crystal's structure and ground state.", "The crystal lies 65 meV per atom above another structure of this formula, one from OQMD in space group Pmc2_1."]}, "run_times": {"this_property": ["r²SCAN+SOC single point with band energies (16 atoms, 54 k-points, with a search for the band edges over many further k-points): 35 s on 16 vCPUs (AMD EPYC)."]}}